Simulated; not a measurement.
{"formula": "ZrTiO4", "space_group": "I4_1/a", "property": "electronic permittivity and Born charges", "method": {"name": "HSE06 perturbation theory, with the ions held, on the structure from r²SCAN", "program": "dft", "known_error": "In our tests of HSE06 on 19 crystals without moments, the electronic permittivity was typically 2% from the measured one, and at worst 35% too low."}, "notes": ["The indices and the reflectance, at normal incidence, hold well below the gap and above the vibrations, and the polarisability is by Clausius and Mossotti's relation. A single permittivity is a mean over directions, and the single index and the reflectance follow from the mean electronic permittivity. The principal indices are listed lowest first, and the birefringence is their spread.", "Tensors have x along a and y in the plane of a and b, and a Born tensor is that of the atom at its site's listed position, with a row for each direction of the field.", "The structure's stability wasn't tested in HSE06.", "The remaining notes are on the crystal's structure and ground state.", "In a wide-gap oxide of Ti, V, Nb, Ta, Mo or W, the gap in r²SCAN is typically 0 to 15% below the measured edge of absorption, by our tests."], "structure": {"origin_choice": 2, "cell": {"a": 4.961, "c": 10.485}, "sites": [["Zr", "4a", 0, 0.25, 0.125], ["Ti", "4b", 0, 0.25, 0.625], ["O", "16f", 0.1858, 0.0157, 0.2888]], "relaxed_in": "r²SCAN", "starting_structure": "a calculated one from the Alexandria database"}, "values": {"electronic_permittivity": 5.07, "refractive_index": 2.25, "principal_refractive_indices": [2.146, 2.304, 2.304], "birefringence": 0.158, "reflectance_below_the_gap": 0.148, "electronic_polarisability_Å3_per_formula_unit": 8.87, "electronic_permittivity_tensor": [[5.31, 0, 0], [0, 5.31, 0], [0, 0, 4.61]], "born_charges_e": [{"site": "Zr", "mean": 5.63, "tensor": [[5.84, 0.13, 0], [-0.13, 5.84, 0], [0, 0, 5.21]]}, {"site": "Ti", "mean": 5.06, "tensor": [[5.54, -0.15, 0], [0.15, 5.54, 0], [0, 0, 4.11]]}, {"site": "O", "mean": -2.67, "tensor": [[-2.66, -1.04, 0.06], [-1.05, -3.03, 0.66], [-0.01, 0.62, -2.33]]}]}, "measured": ["Measured on ZrTiO4 (Pbcn): refractive index 2.2 (film, at 500 nm)."], "ground_state": {"method": "r²SCAN", "program": "dft", "energy_above_hull_meV_per_atom": 13, "magnetic_order": "none"}, "notes_on_the_results": {"notes": ["The remaining notes are on the crystal's structure and ground state.", "Another structure of this formula, one from Alexandria in space group P2/c, lies 8 meV per atom below the crystal."]}, "run_times": {"this_property": ["HSE06 single point (12 atoms, 16 k-points): 7 s on 16 vCPUs (AMD EPYC).", "HSE06 DFPT permittivity and Born charges with their ground state (12 atoms, 16 k-points, further k-points of its own for the field's response): 21 s on 16 vCPUs (AMD EPYC).", "Together these used 7.5 vCPU-minutes."]}}